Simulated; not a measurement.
{"formula": "Mn2Co", "space_group": "Imma", "property": "electric field gradients and quadrupole couplings", "method": {"name": "r²SCAN", "program": "dft", "known_error": "In our tests on 74 crystals, none a known magnet or with a U, 83 quadrupole couplings lay typically 10% from the measured ones, but small ones can be far off, and in four salts with nearly degenerate d orbitals Fe's Mössbauer splittings were mostly 1.6 to 3 times too large."}, "notes": ["The gradients are for atoms at rest. Vzz is the tensor's principal value of largest size. A coupling is the size of eQVzz/h, for the isotope's tabulated quadrupole moment Q (Stone, IAEA, INDC(NDS)-0833, 2021). A site's number counts its element's sites in the structure's order.", "The gradients are those of the magnetic state, whose order, uneven filling of the orbitals or slight distortion can give a site a gradient or an asymmetry that the structure's symmetry forbids. Where it makes a site's atoms differ, the largest is given. An NQR line leaves out the hyperfine field of that order, which would split it.", "The remaining notes are on the crystal's structure and ground state.", "r²SCAN puts the magnetic metals Cr, Fe and Co too low in energy beside many of their compounds, so one that has been made can seem unstable, most of all where that element is among its competing phases.", "r²SCAN can give a metal moments that are too large, or that the real one lacks, and can choose the wrong order.", "r²SCAN's large moments on Mn made several metals' volumes over 5% too large in our tests."], "caution": "Some of these results are doubtful; see the notes after them.", "values": {"sites": {"Mn1": {"Vzz_1e21_V_per_m2": -1.58, "asymmetry": 0.74, "isotope": "55Mn", "quadrupole_coupling_size_MHz": 12.6, "highest_NQR_line_MHz": 3.49}, "Mn2": {"Vzz_1e21_V_per_m2": 1.89, "asymmetry": 0.66, "isotope": "55Mn", "quadrupole_coupling_size_MHz": 15.1, "highest_NQR_line_MHz": 4.22}, "Mn3": {"Vzz_1e21_V_per_m2": -0.23, "asymmetry": 0.8, "isotope": "55Mn", "quadrupole_coupling_size_MHz": 1.87, "highest_NQR_line_MHz": 0.512}, "Mn4": {"Vzz_1e21_V_per_m2": -3.2, "asymmetry": 0.92, "isotope": "55Mn", "quadrupole_coupling_size_MHz": 25.5, "highest_NQR_line_MHz": 6.84}, "Co1": {"Vzz_1e21_V_per_m2": -0.9, "asymmetry": 0.24, "Vzz_axis": "along a", "isotope": "59Co", "quadrupole_coupling_size_MHz": 9.17, "highest_NQR_line_MHz": 1.95}, "Co2": {"Vzz_1e21_V_per_m2": 2.32, "asymmetry": 0.73, "Vzz_axis": "along c", "isotope": "59Co", "quadrupole_coupling_size_MHz": 23.5, "highest_NQR_line_MHz": 4.75}}}, "structure": {"cell": {"a": 3.036, "b": 4.058, "c": 24.491}, "sites": [["Mn", "4e", 0, 0.25, 0.0379], ["Mn", "4e", 0, 0.25, 0.2063], ["Mn", "4e", 0, 0.25, 0.3765], ["Mn", "4e", 0, 0.25, 0.8753], ["Co", "4e", 0, 0.25, 0.5431], ["Co", "4e", 0, 0.25, 0.7103]], "relaxed_in": "r²SCAN", "starting_structure": "a calculated one from the Alexandria database"}, "ground_state": {"method": "r²SCAN", "program": "dft", "energy_above_hull_meV_per_atom": 120, "magnetic_order": "ferrimagnetic"}, "notes_on_the_results": {"notes": ["By Löwdin's projections, Co1's d orbitals hold 7.87 electrons, and dxy + dx²−y² − (dxz + dyz)/2 − dz² is +0.01, with z along the axis of Vzz; Co2's d orbitals hold 7.80 electrons, and dxy + dx²−y² − (dxz + dyz)/2 − dz² is +0.09, with z along the axis of Vzz. These counts move charge from anions to cations, so they compare only between sites with like neighbours, and to about 0.03 electron. A positive imbalance makes Vzz more positive, but uneven p orbitals, which aren't counted, often outweigh it.", "At Mn1, Mn2, Mn3 and Mn4, a coarser mesh of k-points may change the gradient by up to a quarter, or by 0.04 × 10²¹ V/m² where it is small.", "Where the asymmetry is near 1, Vzz's sign and axis say little.", "The remaining notes are on the crystal's structure and ground state.", "The crystal's relaxation moved far from the starting structure.", "The crystal's relaxation began in space group I4_1/amd with 12 atoms in the primitive cell, and didn't keep that symmetry.", "The crystal lies 120 meV per atom above another structure of this formula, one from our own calculations in space group I4/mmm.", "Against the structure on which the magnetic orders were first compared, the lowest one's relaxation strains the crystal by up to 18.9% and shifts atoms by up to 0.09 Å."]}, "run_times": {"this_property": ["r²SCAN single point with electric field gradients, 2 runs (12 atoms, spin-polarised): 54 s (576 k-points) and 93 s (1,323 k-points) on 16 vCPUs (AMD EPYC).", "r²SCAN single point (12 atoms, 576 k-points, spin-polarised): 57 s on 16 vCPUs (AMD EPYC).", "Together these used 54 vCPU-minutes."]}}